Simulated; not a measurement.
{"formula": "Tb2O3", "space_group": "Ia-3", "property": "band gap under pressure", "method": {"name": "r²SCAN, from cells of slightly less and more volume with the shape and atoms relaxed, at 0 K", "program": "our DFT code", "known_error": "In our tests of r²SCAN on nine mostly stiff crystals without moments, the gap's dE/d ln V was on average 1.0 eV from the measured one and its dE/dP 7 meV per GPa, though a soft crystal's error per GPa can be many times that; none of those tests used our PAW files with 4f in the core."}, "notes": ["With 4f held in the core, the band edges are those of the other electrons, and the real crystal may have a 4f level between them.", "The remaining notes are on the crystal's structure and ground state.", "Tb is calculated as trivalent, with its 4f electrons held in the core, so their moment and levels are left out. Its PAW file is pslibrary's, regenerated with an added f projector that was set by agreement with VASP.", "Tb's filled 4f level can really lie above the anions' bands, and narrow the gap greatly.", "The gap in r²SCAN is usually too narrow, unless a real 4f level lies inside it."], "caution": "The crystal's structure or ground state is in some doubt; see the notes after the results.", "values": {"gap_slope_with_pressure_meV_per_GPa": 25.8, "gap_slope_with_log_volume_eV": -3.93, "least_direct_gap_slope_with_log_volume_eV": -4.16, "hydrostatic_bulk_modulus_GPa": 153}, "measured": ["The measured bulk modulus is 148 GPa, fitted with a pressure derivative of 2.1, at room temperature, by x-ray diffraction under pressure, on a powder (Ibáñez et al., arXiv:2005.12956, 2020).", "A bulk modulus that is fitted to volumes under pressure depends on how fast the fit lets it rise with pressure, and can be off by several per cent. At room temperature it also tends to lie below its value at 0 K.", "Measured: bulk modulus 148 GPa (C-type cubic bixbyite, powder, 300 K, high-pressure XRD)."], "structure": {"cell": {"a": 10.676}, "sites": [["Tb", "8a", 0, 0, 0], ["Tb", "24d", 0.2822, 0, 0.25], ["O", "48e", 0.0989, 0.141, 0.6294]], "relaxed_in": "r²SCAN", "starting_structure": "a calculated one from the Materials Project"}, "ground_state": {"method": "r²SCAN", "program": "our DFT code", "energy_above_hull_meV_per_atom": 0, "band_gap_eV": 4.45, "magnetic_order_without_4f_moments": "none"}, "notes_on_the_results": {"notes": ["With 2% less and more volume (steps of 0.02 in ln V), and the shape and atoms relaxed, the pressure changes by +3.19 and −2.92 GPa, which is a bulk modulus of 153 GPa.", "The r²SCAN gap changes by +79 meV when squeezed and by −78 meV when stretched, so dE/d ln V is −3.93 eV and dE/dP is 25.8 meV per GPa.", "The least direct gap changes by +84 meV when squeezed and by −83 meV when stretched, so its dE/d ln V is −4.16 eV and its dE/dP is 27.2 meV per GPa.", "The remaining notes are on the crystal's structure and ground state.", "Only estimates put some other structures of this formula higher, so one may still be lower. They rest partly on a stored DFT result in VASP's r²SCAN+rVV10, shifted by a fit to the scale of our DFT code's r²SCAN, and partly on a structure that a learned potential relaxed, and DFT didn't."]}, "run_times": {"this_property": ["Our DFT code, r²SCAN relaxation in a fixed cell, 3 runs (40 atoms, 4×4×4 k-mesh): from 23 s (2 steps) to 31 s (4 steps) on 16 vCPUs (Intel Xeon), summing to 83 s.", "Our DFT code, r²SCAN single point with band energies, 3 runs (40 atoms, 3×3×3 k-mesh, bands at 7 k-points): 5 to 14 s each on 16 vCPUs, summing to 28 s.", "Together these used 30 vCPU-minutes."]}}